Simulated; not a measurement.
{"formula": "K2SO4", "space_group": "Pnma", "property": "the optical frequencies, with the atoms that move in each", "method": {"name": "lattice dynamics at Γ, starting from the crystal as relaxed in r²SCAN+rVV10", "program": "our DFT code", "run_in": "r²SCAN+rVV10", "as_run": ["Our DFT code calculated the vibrations at Γ from displacements in r²SCAN+rVV10, for the relaxed crystal."], "in_general": "The harmonic frequencies at the zone centre of the primitive cell are calculated in the ground state's own method and magnetic order, for a metal or an insulator. They leave out the longitudinal shift, anharmonicity and the rest of the zone, so they can't show that a crystal is stable. Against 15 or more crystals' measurements, r²SCAN's and HSE06's highest frequency was typically 2 or 3% off, more if soft. Our DFT code gives the force constants, or VASP the forces on displaced atoms, from which our own scripts take them. The scripts impose the crystal's symmetry and the acoustic sum rule, and find the modes."}, "notes": ["Our DFT code calculated the vibrations at Γ from displacements in r²SCAN+rVV10, for the relaxed crystal."], "structure": {"cell": {"a": 7.399, "b": 5.678, "c": 9.939}, "sites": [["K", "4c", 0.0136, 0.25, 0.2005], ["K", "4c", 0.3306, 0.25, 0.9088], ["S", "4c", 0.266, 0.25, 0.5797], ["O", "4c", 0.2017, 0.25, 0.4378], ["O", "4c", 0.4656, 0.25, 0.5851], ["O", "8d", 0.1947, 0.0366, 0.648]], "relaxed_in": "r²SCAN+rVV10", "starting_structure": "a measured one from the Crystallography Open Database"}, "values": {"lowest_optical_vibration_at_Γ_in_cm⁻¹": 55, "highest_vibration_at_Γ_without_the_longitudinal_shift_in_cm⁻¹": 1169}, "notes_on_the_results": {"notes": ["Optical vibrations at Γ in cm⁻¹, each with the element that has the largest share of its kinetic energy: 55 (53% O), 58 (63% O), 74 (43% K), 81 (48% O), 82 (48% K), 93 (47% O), 95 (87% O), 97 (48% O), 97 (40% K), 98 (76% O), 108 (61% O), 110 (71% K), 111 (75% K), 112 (75% O), 114 (53% K), 116 (86% O), 117 (63% K), 120 (97% K), 120 (56% K), 121 (58% K), 123 (67% O), 131 (60% K), 132 (63% O), 134 (50% O), 136 (56% K), 137 (55% O), 142 (47% O), 142 (77% K), 144 (84% K), 149 (85% O), 151 (60% K), 155 (58% K), 157 (54% O), 158 (43% K), 159 (49% O), 162 (46% O), 163 (42% K), 172 (74% K), 172 (62% K), 174 (66% K), 179 (80% K), 181 (61% K), 190 (58% K), 197 (85% K), 199 (76% K), 441 (100% O), 443 (100% O), 445 (100% O), 446 (100% O), 447 (100% O), 450 (100% O), 451 (100% O), 452 (100% O), 601 (76% O), 604 (77% O), 605 (76% O), 606 (76% O), 607 (79% O), 607 (77% O), 609 (77% O), 610 (78% O), 613 (80% O), 613 (77% O), 617 (79% O), 624 (80% O), 981 (100% O), 981 (100% O), 981 (100% O), 981 (100% O), 1092 (55% O), 1104 (55% O), 1105 (55% O), 1106 (55% O), 1106 (55% O), 1109 (55% O), 1111 (55% O), 1119 (56% O), 1142 (56% O), 1143 (55% O), 1165 (54% O), 1169 (55% O). In a polar crystal these are the transverse frequencies.", "Each element's frequency in cm⁻¹, if one of its atoms moved in every primitive cell, all in step, with the other atoms held, as a root mean square over sites and directions: K 141, S 807 and O 605. The root mean square of all the frequencies at Γ, with the three acoustic ones as zero, is 555 cm⁻¹."]}, "run_times": {"this_calculation": ["Our DFT code, r²SCAN+rVV10 finite-difference Γ-point phonons with their ground state (28 atoms, 24 k-points): 25 min on 16 vCPUs (AMD EPYC)."]}}